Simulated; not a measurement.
{"formula": "TiNiGa", "space_group": "P-62m", "property": "phonon-limited electrical resistivity", "method": {"name": "An attempt at harmonic phonons and their coupling to the electrons by linear response in r²SCAN, without spin–orbit coupling", "program": "dft", "known_error": "In our tests, several metals that have been made had an imaginary phonon in PBEsol, and of the 48 that didn't, three had one in r²SCAN."}, "notes": ["The run wasn't on the structure given, but on the one to which it relaxes again in r²SCAN without moments."], "caution": "The crystal's structure or ground state is in some doubt; see the notes after the results.", "values": {"resistivity_300K_microohm_cm": null}, "structure": {"cell": {"a": 6.818, "c": 3.04}, "sites": [["Ti", "3f", 0.3897, 0, 0], ["Ni", "1a", 0, 0, 0], ["Ni", "2d", "1/3", "2/3", 0.5], ["Ga", "3g", 0.7242, 0, 0.5]], "relaxed_in": "r²SCAN", "starting_structure": "a measured one from the Crystallography Open Database"}, "ground_state": {"method": "r²SCAN", "program": "dft", "energy_above_hull_meV_per_atom": 0, "magnetic_order": "ferromagnetic", "kind_of_order_is_decided_in_this_method": false}, "notes_on_the_results": {"notes": ["No value is given. The ground state has moments, which a run in PBEsol didn't keep, and this calculation is of the crystal without them.", "In r²SCAN it has an imaginary harmonic phonon, of 13.2i meV at q = (0, 0, 0.5) in the reciprocal axes of the cell that is given. The crystal may distort, or be held by its atoms' own motion, or the functional may be wrong. In that phonon, Ni has 85% of the atoms' mean square displacement and Ti 15%. That displacement is 85% along c and 15% in the plane of a and b. Of the mean square motion between Ni and its nearest neighbours (Ga and Ti), 7% is along the bonds and the rest across them. The run stops at the first phonon past about 2.5i meV, so any that it hadn't reached may be more strongly imaginary.", "The remaining notes are on the crystal's structure and ground state.", "Learned potentials relaxed some other structures of this formula and put them higher, and DFT didn't calculate them, so one may still be lower.", "The magnetic order is undecided, since the lowest states are too close to rank with confidence. DFT often gives a metal weak moments that the real one lacks, so this one's may not be real."]}, "run_times": {"this_property": ["r²SCAN single point, 2 runs (9 atoms): 9 s (128 k-points) and 29 s (1,024 k-points) on 4 vCPUs (AMD EPYC).", "r²SCAN relaxation (9 atoms, 432 k-points, 8 steps): 37 s on 4 vCPUs (AMD EPYC).", "r²SCAN DFPT electron–phonon coupling with its ground state, Boltzmann resistivity and Eliashberg equations, stopped early after an imaginary phonon (9 atoms, 432 k-points, 16-point q-mesh): 55 min on 60 vCPUs (Intel Xeon).", "Together these used 55 vCPU-hours."]}}